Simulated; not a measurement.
{"formula": "MoPd12Ga3", "space_group": "P4/mmm", "property": "plasma frequency and Fermi velocity", "method": {"name": "r²SCAN", "program": "The DFT code and BoltzTraP2 26.3.1", "known_error": "In our tests on 28 metals, its plasma frequencies missed the measured ones by 13% in the median and were mostly too high, most of all in the magnets Fe and FeSn, at 1.7 and 2.6 times the measured."}, "notes": ["BoltzTraP2 interpolated the bands from 598 irreducible k-points. The sums over the Fermi surface are at 300 K, without spin–orbit coupling. The plasma frequency is Drude's, unscreened. All electrons are taken to have one mean free path λ, which isn't calculated. Correlations that make electrons heavier are left out.", "These are the figures of the magnetic order that is given, and can change much with that order."], "caution": "The crystal's structure or ground state is in some doubt; see the notes after the results.", "values": {"plasma_frequency_eV": 2.93, "rms_fermi_velocity_1e5_m_per_s": 2.9, "resistivity_times_mean_free_path_1e-16_ohm_m2": 18.6, "lowest_plasma_frequency_eV": 1.89, "highest_plasma_frequency_eV": 3.33, "resistivity_times_mean_free_path_along_best_axis_1e-16_ohm_m2": 15.1, "resistivity_times_mean_free_path_along_worst_axis_1e-16_ohm_m2": 35.4, "spin_polarisation_of_current_percent": 2}, "structure": {"cell": {"a": 3.885, "c": 15.605}, "sites": [["Mo", "1a", 0, 0, 0], ["Pd", "1c", 0.5, 0.5, 0], ["Pd", "1d", 0.5, 0.5, 0.5], ["Pd", "2h", 0.5, 0.5, 0.2481], ["Pd", "4i", 0, 0.5, 0.1223], ["Pd", "4i", 0, 0.5, 0.3751], ["Ga", "1b", 0, 0, 0.5], ["Ga", "2g", 0, 0, 0.2586]], "relaxed_in": "r²SCAN", "starting_structure": "a calculated one from the Alexandria database"}, "ground_state": {"method": "r²SCAN", "program": "dft", "energy_above_hull_meV_per_atom": 38, "magnetic_order": "ferromagnetic", "kind_of_order_is_decided_in_this_method": false}, "notes_on_the_results": {"notes": ["The plasma frequency is 3.33 eV in the ab plane and 1.89 along c, with a root mean square of 2.93.", "The resistivity times λ is 15.1 × 10⁻¹⁶ Ω m² in the ab plane and 35.4 along c, with a harmonic mean of 18.6.", "The mean plasma frequency is 2.09 eV for the majority spin and 2.05 eV for the minority spin, which add in squares. In these sums the two spins have 0.33 and 0.25 states per eV and atom, with root-mean-square velocities of 2.75 and 3.09 × 10⁵ m/s. With one relaxation time, the current's spin polarisation is 2%, in favour of the majority spin.", "The remaining notes are on the crystal's structure and ground state.", "The magnetic order is undecided, since the lowest states are too close to rank with confidence. DFT often gives a metal weak moments that the real one lacks, so this one's may not be real."]}, "run_times": {"this_property": ["r²SCAN single point with band energies, 8 runs (16 atoms, 1,152 k-points, spin-polarised): from 40 s (bands at 44 k-points) to 2.8 min (bands at 320 k-points) on 16 vCPUs, summing to 13 min.", "BoltzTraP2, band interpolation and Boltzmann transport, 4 runs (16 atoms, 24 bands): from 5 s (44 irreducible k-points) to 13 s (598 irreducible k-points) on 4 vCPUs (Intel Xeon), summing to 42 s.", "Together these used 3.5 vCPU-hours."]}}